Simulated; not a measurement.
{"fragment": "Ir(CH2CHCH2)(CH2CCH2)", "formula": "IrC6H9", "covered_by": "Si*, 24 in the cell, or 15.3 a nm²", "face": "IrSi(011)", "about": "Part of a network of reactions for the thermal atomic layer deposition of IrSi on itself. The slab was cut from the crystal at rev-vdW-DF2's lattice (a = 5.556, b = 3.295, c = 6.265 Å), and is 7.4 Å thick, with its lowest 50% of atoms held and Si outermost. In rev-vdW-DF2 it had the lowest surface energy, by only 1 to 3%, of 38 endings of 9 low-index faces that aren't polar, each in its smallest cell, at chemical potentials midway between those of the film's equilibria with its two neighbouring solids. In rev-vdW-DF2's tests of this slab with Cl, CO and an adatom, a finer k-mesh than the energies' moved an energy of adsorption by up to 0.03 eV (1.6%), and more held layers by 0.07 eV (4.1%), where the percentages are of those energies' mean size.", "method": "Plane-wave PAW DFT in our DFT code. rev-vdW-DF2 made the structures and vibrations, from starts that learned potentials proposed, and r²SCAN+rVV10, optB88-vdW and RPBE are single points on those structures. optB88-vdW is close kin to rev-vdW-DF2, so their agreement shows little. RPBE has no dispersion, so it binds large fragments too weakly, to the slab and to each other. A star marks what is adsorbed. Energies are electronic, with no zero-point energy unless they say so. PET-MAD ran with D3 dispersion. The slab is Ir48Si48, with its lowest 48 atoms held, in a cell of 1.57 nm² by 27.5 Å, with a dipole correction. Its k-mesh is 2×2 shifted for structures and 2×2 shifted for energies, which are extrapolated from a Gaussian smearing of 0.2 eV. Each energy had a search for lower electronic states. rev-vdW-DF2's also tested for a magnet, and the other methods have spin only where it found one. In a bond or a structure the slab's atoms are marked (s) and the layer's (l), and z is from the slab's highest atom under the layer alone. Atoms count as bonded within 1.22 times the sum of their covalent radii plus 0.1 Å, and hollows of different stacking aren't told apart. Wavenumbers are with the slab held still, so by the reduced mass the stretch of a bond to one of its atoms is too low, by up to about half where that atom is much the lighter. The layer is held still too, so the stretch of a heavy atom's bond to one of its light atoms can be several times too low. The layer serves as the surface. Its atoms stay near their places in the lowest arrangement found in which all touch the slab, and none of the slab's moves by over about 1.8 Å. Each energy is taken against that layer alone. Whatever the equation names is added to the whole layer. Whether such a layer would form, or last at a process's temperature, isn't tested here.", "the_layer_alone_in_rev-vdW-DF2": {"copies_by_their_bonds": {"Si to 2 Ir and 1 Si": 7, "Si to 1 Si": 7, "Si to 1 Ir and 1 Si": 6, "Si to 1 Ir and 2 Si": 3, "Si to 2 Ir": 1}, "contacts_of_bonding_length_between_copies": {"Si–Si": 36}}, "known_errors": ["Against 9 binding energies of H, O and small molecules on Ru, Rh and Ir, derived from measurements, the mean absolute error was 0.33 eV (29% of the mean size) in rev-vdW-DF2, 0.49 (43%) in r²SCAN+rVV10, 0.33 (29%) in optB88-vdW and 0.29 (25%) in RPBE. In rev-vdW-DF2, all of them were too strong. RPBE's error is mostly that of NH₃ and two alkanes, which it binds too weakly or not at all. In rev-vdW-DF2, 7 differences between them of over 0.2 eV (0.61 on average) were 25% off, and 100% had the right sign. So rev-vdW-DF2 missed our pass mark (0.2 eV and 25%, with differences under 50% off and 85% right in sign). Trends between faces are barely tested. No measured case had a halogen, a precursor or a large ligand, or was on Mo or a compound.", "In all 26 whole reactions that were checked against tabulated enthalpies (of metal halides, carbonyls and RuO₄), all four methods put the way from the gaseous precursor to the film too far uphill, by a mean 1.6 to 1.9 eV a molecule (47% to 57% of the mean size). Their spread doesn't show this error, and how it's shared among the steps is unknown.", "That check is of clean faces. Among spectators only two values were checked, water's binding among O on Ru and CO's barrier to burning among O on Rh (with 0.44 of a layer, against the measured 0.5), and the mean absolute error was 0.18 eV (20% of the mean size) in rev-vdW-DF2, 0.33 (37%) in r²SCAN+rVV10, 0.18 (21%) in optB88-vdW and 0.27 (30%) in RPBE. These are too few for a pass.", "A lower arrangement may exist. A fragment that is no step's reactant has seldom had such a start.", "Of 161 random states and tops on covered faces, a search twice as long from another seed found one lower by over 0.1 eV for 29 (18%), by 1.12 eV at most, and only a higher one for 25. It found one for 1 of the 2 that had none.", "In 14 random cases with no spin in the narrower cells, VASP's r²SCAN+rVV10 gave the saddles' heights over their two ends within 0.008 eV of this program's on average (1.0% of their mean size), and 0.04 eV at worst."], "search": "The learned potential PET-MAD relaxed 112 starts, and then 96 changes to the lowest. Another learned potential relaxed the lowest again, with more starts. DFT relaxed 3 of the proposed structures.", "reaction": "Ir(solid) + 6 CH4(g) → Ir(CH2CHCH2)(CH2CCH2)* + 7.5 H2(g)", "its_energy_eV": {"covered": {"rev-vdW-DF2": 4.26, "r²SCAN+rVV10": 4.58, "optB88-vdW": 4.12, "RPBE": 6.14, "range": "2.02 eV, 42% of their mean size (0.46 eV without RPBE)", "signs": "agree"}, "clean": {"rev-vdW-DF2": 4.85, "r²SCAN+rVV10": 5.12, "optB88-vdW": 5.0, "RPBE": 6.78}}, "rise_from_the_clean_face_eV": {"rev-vdW-DF2": -0.59, "r²SCAN+rVV10": -0.54, "optB88-vdW": -0.89, "RPBE": -0.64, "range": "0.35 eV, 53% of their mean size (0.35 eV without RPBE)", "signs": "agree"}, "in_rev-vdW-DF2": {"bonded": "Ir to 4 Si; C to 1 Si (×3)", "bonded_on_the_clean_face": "Ir to 4 Ir and 2 Si; C to 1 Si (×2); C to 1 Ir", "bonds_to_the_slab_Å": {"Ir1–Si(l)": [2.3, 2.35, 2.42, 2.63], "C2–Si(l)": [1.96], "C5–Si(l)": [1.91], "C10–Si(l)": [1.92]}, "own_bonds_Å": {"C2–C5": 1.53, "Ir1–C7": 2.16, "C5–C7": 1.53, "Ir1–C13": 2.07, "C10–C13": 1.5, "C13–C14": 1.35}, "bader_charge_e": -3.13, "bader_charges_e": {"Ir1": -0.92, "C2": -0.61, "C5": -0.59, "C7": -0.17, "C10": -0.65, "C13": -0.19, "C14": -0.09}, "work_function_eV": {"the_layer_alone": 4.74, "with_it": 4.46}, "structure_Å": "Ir1 0.00 0.00 2.78; C2 -2.78 1.23 4.00; H3 -3.09 0.40 4.66; H4 -3.63 1.92 3.89; C5 -1.49 1.91 4.50; H6 -1.66 2.61 5.33; C7 -0.43 0.83 4.73; H8 -0.78 0.03 5.40; H9 0.51 1.23 5.12; C10 2.23 -1.71 3.88; H11 2.66 -0.73 4.16; H12 2.56 -2.45 4.64; C13 0.73 -1.66 3.78; C14 -0.04 -2.60 4.36; H15 0.41 -3.42 4.95; H16 -1.13 -2.58 4.33; Si(l) -0.83 2.49 2.81; Si(l) 1.10 0.92 0.98; Si(l) -2.26 0.42 2.30; Si(l) -0.43 -1.53 0.95; Si(l) 3.09 -2.14 2.21"}, "notes": ["Ir(CH2CHCH2)(CH2CCH2)* is bound differently on the clean face (Ir to 4 Ir and 2 Si; C to 1 Si (×2); C to 1 Ir), so the two faces' values are of unlike states."], "doubts": ["Some of these results are doubtful; see the notes after them."], "notes_on_the_results": {"doubts": ["Ir(CH2CHCH2)(CH2CCH2)* moves an atom of the slab or the layer by 1.04 Å, so it doesn't simply lie on the face as that was cut.", "The layer itself may not last. In rev-vdW-DF2 a structure of it in which a copy rose out of contact with the slab lay 0.23 eV lower, and was set aside."]}, "run_times": ["a search for a fragment's layers with the learned potential PET-MAD (132 atoms): 5,184 s on 16 vCPUs (AMD EPYC).", "anneals by molecular dynamics, and relaxations with a learned potential, and not DFT (120 atoms): 86 s on one shared H100.", "relaxations with a learned potential, and not DFT, 2 runs (120 to 136 atoms): 2 to 14 s each on one shared H100.", "rev-vdW-DF2 relaxation of a slab in our DFT code, 8 runs (120 to 136 atoms): 141 to 509 s each on 16 vCPUs (AMD EPYC, Intel Xeon).", "rev-vdW-DF2 single point on a slab in our DFT code, with a search for lower electronic states, 4 runs (120 to 136 atoms): 59 to 516 s each on 16 vCPUs (AMD EPYC, Intel Xeon).", "a search for a fragment's poses with the learned potential PET-MAD (136 atoms): 3,061 s on 16 vCPUs (Intel Xeon).", "r²SCAN+rVV10 single point on a slab in our DFT code, with a search for lower electronic states, 2 runs (120 to 136 atoms): 219 to 322 s each on 16 vCPUs (AMD EPYC).", "optB88-vdW single point on a slab in our DFT code, with a search for lower electronic states, 2 runs (120 to 136 atoms): 71 s each on 16 vCPUs (AMD EPYC, Intel Xeon).", "RPBE single point on a slab in our DFT code, with a search for lower electronic states, 2 runs (120 to 136 atoms): 69 to 157 s each on 16 vCPUs (Intel Xeon).", "rev-vdW-DF2 force constants of an adsorbate by finite differences in our DFT code, 3 runs (136 atoms): 971 to 1,493 s each on 16 vCPUs (AMD EPYC, Intel Xeon)."]}